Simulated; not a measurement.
{"formula": "Zn2GeSiN4", "space_group": "I-4", "property": "barrier to an ion's migration", "of": {"ion": "Zn", "charge": 2, "mechanism": "interstitial", "path": "the easiest"}, "method": {"name": "r²SCAN in a supercell, on paths from nudged elastic bands in the learned potential PET-MAD", "program": "The DFT code, with UPET 0.3.1 and ASE 3.30 for the paths", "known_error": "For insulators' own interstitials we have compared only four barriers with measurements, and plain r²SCAN was 0.2 to 0.4 eV too low for F in three fluorites, and 0.06 for Ag in AgBr."}, "notes": ["The barrier is the least energy, above the lowest form of one isolated interstitial, at which the hops that were found join into an endless path. The energy to make the interstitial, its binding to other defects, and zero-point motion are left out.", "The supercell has 64 atoms and repeats every 9.0 Å, with the crystal's lattice held. The interstitial is made by adding Zn²⁺, against a uniform background charge, so no polaron goes with it.", "The potential's own figures, the hops' lengths, the neighbours at the saddle and the size corrections come from structures that the learned potential PET-MAD relaxed and DFT didn't. The potential was trained on r²SCAN, and has no notion of charge.", "Each energy has its own size correction, for the strain between the defect and its periodic copies, which the potential finds in a cell of 320 atoms. By a sum over point charges, the charge's interaction with its copies makes the barrier too high by about 0.6 eV divided by the static permittivity, which wasn't calculated.", "The search follows a limited number of forms and hops, and can miss a lower path.", "Fixed settings of the search for hops, unless a run says otherwise: BFGS relaxes the defect's forms to 0.015 eV/Å or for 150 steps, whichever comes first. Each hop is first relaxed halfway along, in up to 5 of the roomiest ways past the atoms in between. Only hops that may bear on a barrier, and a few more, get a band, by one of those ways. Another way gets one only if its middle lies below that band's top, so a lower way can be missed. A band starts with 5 to 9 images between its ends, and has springs of 1 eV/Å² and the improved tangent. FIRE moves it to 0.3 eV/Å or for 25 steps, and then, with its top image climbing and looser limits for the others, to 0.04 eV/Å or for 80 steps. A band that passes a resting place is split there. A top image that hasn't settled is then moved on its own, by BFGS. A hop is given up if its ends relax to other places, if over 0.12 eV/Å is left on its top image, or if an atom jumps over 2.2 Å between images. In a larger cell BFGS relaxes each form and saddle to 0.01 eV/Å or for 110 steps, with a saddle kept from moving along its unstable mode, or along its band if none is found. It counts as lost there if its fastest atom's distance to one of its 4 nearest neighbours changes by over 0.3 Å. Any band still running 120 minutes into the search is stopped, and so is any relaxation at 180 minutes.", "Fixed settings of the denser bands in PET-MAD: up to 12 hops that still have no saddle, and may decide the easiest path or the barrier that was asked for, get such bands from two starts, and keep the lower. Those have 7 to 35 images between their ends, whatever number the run has set, and springs of 5 eV/Å². FIRE moves them whole for up to 250 steps, and only then do their top images climb, by BFGS. They are given up 220 minutes into the search, and in this potential the search's other two limits on time are 180 minutes longer than usual.", "Fixed settings of DFT's correction of a hop: it takes up to 10 quasi-Newton steps, which start from the potential's force constants and move no atom over 0.2 Å. They end once the next is predicted to change the energy by under 0.02 eV, or 0.06 after the last that is allowed, and that change is added. A saddle whose first forces reach 0.15 eV/Å (rms) is also tested by a step off it, if any step is left.", "The remaining notes are on the crystal's structure and ground state.", "The gap in r²SCAN is typically 20 to 30% too narrow, by our tests."], "values": {"barrier_eV": 0.6, "path_crosses_the_crystal": "in the ab plane", "hops_calculated_in_DFT": [{"between": "form A and form A", "atoms_move_by_Å": [2.29, 2.29], "saddle_above_the_lowest_form_eV": 0.6}], "energy_above_the_lowest_form_eV": {"form A": 0.0, "form B": 0.15}, "neighbours_of_the_ion_that_moves_farthest": {"at_the_limiting_saddle": "2 N at 1.81 Å and 2 Si at 2.60 to 2.66 Å", "nearest_other_atom_there": "Zn at 2.29 Å", "nearest_N_there_had_they_not_moved": "1.63 Å", "nearest_N_when_it_is_on_its_lattice_site": "4 at 2.04 Å"}, "size_correction_in_the_barrier_eV": -0.04, "by_the_learned_potential_alone": {"barrier_eV": 0.75, "energies_along_the_limiting_hop_without_size_correction_eV": [0.0, 0.28, 0.65, 0.79, 0.67, 0.3, 0.0], "limiting_hop_bows_by_Å": 0.0}}, "structure": {"cell": {"a": 4.496, "c": 8.515}, "sites": [["Zn", "2a", 0, 0, 0], ["Zn", "2c", 0, 0.5, 0.25], ["Ge", "2b", 0, 0, 0.5], ["Si", "2d", 0, 0.5, 0.75], ["N", "8g", 0.2059, 0.2607, 0.6299]], "relaxed_in": "r²SCAN", "starting_structure": "a calculated one from the Open Quantum Materials Database"}, "ground_state": {"method": "r²SCAN", "program": "dft", "energy_above_hull_meV_per_atom": 9, "magnetic_order": "none"}, "notes_on_the_results": {"notes": ["As the potential relaxes it, without DFT, the interstitial can rest in several forms. Form A is at (0.00, 0.00, 0.20), with 4 N at 1.90 to 2.05 Å, 2 Si at 2.44 Å, 1 Ge at 2.65 Å and 3 Zn at 2.28 to 2.47 Å. Form B, which is 0.10 eV higher, is at (0.00, 0.50, 0.05), with 4 N at 1.93 to 2.05 Å, 2 Ge at 2.47 Å, 1 Si at 2.61 Å and 3 Zn at 2.28 to 2.46 Å.", "For the saddle, DFT's energy is that of a structure which the potential relaxed and DFT didn't, since DFT's forces on it were already small. The path that was followed crosses the crystal along a, or along a like direction in a separate row. With other hops, which only the potential followed here and puts no higher than the limiting one, a path crosses the crystal in the ab plane.", "On the potential's interstitial and saddle, r²SCAN found forces of 0.09 eV/Å (rms). Relaxing the interstitial in r²SCAN moved atoms by up to 0.11 Å. That took 1 step for the interstitial.", "Of 16 candidate hops, the potential has a finished band for 14. The search dropped 2 of the 16 beforehand, for lying over about 5 eV halfway or for sliding to another resting place. With no correction for the cell's size, it has the limiting hop's top at 0.79 eV. The lowest hops that this calculation left to the potential are one from form A to form A, in which 2 atoms move together, by 1.69 and 1.69 Å, with its top at 0.15 eV; one from form B to form B, in which 2 atoms move together, by 1.71 and 1.71 Å, at 0.35 eV; one from form A to form B, of 2.59 Å in the bc plane, at 0.95 eV.", "Joining hops into one network in all three directions takes 0.99 eV, by a calculation that rests partly on structures which only the potential relaxed.", "In the supercell the potential has 0.79 eV for the saddle that limits its own easiest path, and on the same structures, with no atom moved, a second potential, PET-OMat, has 0.50 eV."]}, "run_times": {"this_property": ["The learned potential PET-MAD, relaxations and nudged elastic bands for an interstitial's hops, then single points of the smaller cell in PET-OMat (65 atoms, at least 14 paths, minima and saddles relaxed again with 321 atoms): 43 min on 16 vCPUs (AMD EPYC).", "The learned potential PET-MAD, finite-difference Hessian to precondition DFT's steps, 3 runs (65 atoms): 55 to 60 s each on 4 vCPUs (AMD EPYC), summing to 2.9 min.", "r²SCAN single point, 5 runs (65 atoms, 1 k-point, charged cell): 12 to 18 s each on 4 vCPUs (AMD EPYC), summing to 77 s.", "Together these used 12 vCPU-hours."]}}